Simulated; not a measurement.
{"film": "amorphous InGaZnO₄", "defect": "two H in an oxygen vacancy", "method": "Plane-wave PAW DFT in VASP 6.6.1, with the potentials In_d, Ga_d_GW, Zn, O and H, at 450 eV, in a periodic amorphous cell of about 72 metal atoms, made self-consistent at the one k-point (¼, ¼, ¼). Each run begins with a rough one in PBEsol, which in a charged cell gives a BRMIX warning, as it starts from neutral atoms. Every run is a single point at a structure that r²SCAN relaxed in our DFT code, in a cell that a learned potential had quenched. A defect's structure is a minimum from a search about one site. It needn't be the lowest there, nor its charge the stable one. The cell has one defect for about 100 O, and a uniform background cancels any charge. Its O are matched to the perfect film's by the least movement, which also names any vacant site, and a distance from the defect is from the nearest of that site and its H. r²SCAN and LAK are meta-GGAs, and HSE06 is a screened hybrid. A shift is a core electron's binding energy, as XPS sees it, less its element's mean in the perfect cell. An initial-state shift has no hole, and is that of the depth of r²SCAN's 1s level, for the metals too. A shift with the hole comes from the cost in total energy of taking an electron from one atom's O 1s, In 3d, Ga 2p or Zn 2p shell and out of the cell, while the valence electrons relax, without spin, and the atoms and the other core electrons are held. That cost less the 1s level's depth is set against its mean over eight O, or two atoms of that metal, drawn at random from the perfect cell, and the difference is added to the initial-state shift. A defect's cell is aligned with the perfect one on the levels of the half of the atoms that lie furthest from the defect. The atoms described are any hydroxyl's O, the nearest metal to any H on metal and, where electrons are trapped, the nearby metal or pair of metals whose spheres gain most s electrons in r²SCAN. Beside an H, those must also match the metals that hold the electrons in our DFT code. If that leaves no O or no metal, the most changed one is added, which is that within 4 Å whose 1s level the defect moves most, up or down. In, Ga and Zn count as bonded to O within 2.65, 2.35 and 2.5 Å, and to H within 2.45, 2.2 and 2.25, and H to O within 1.3.", "film's_making": "The film is modelled by 8 cubic, periodic and stoichiometric cells of 168 atoms, with no surface and no hydrogen of their own. A learned potential cooled each from a melt, at 10 K/ps from 1,900 to 700 K, at no pressure. r²SCAN relaxed the cells to zero pressure, though a cube keeps a shear stress of about 1 GPa, and aged them: it put a vacancy (neutral, and +2) or a proton at each O, or a hydride beside each metal atom, relaxed, undid that and relaxed again, and kept any form that was over 0.04 eV lower with no O–O or metal–metal bond. A wider search can still find lower ones. A sputtered or ALD film isn't made so, and its structure may differ.", "known_errors": "An initial-state shift can have the wrong sign beside a defect: in our first 450 or so defects, r²SCAN's hole added 0.4 to 1.0 eV at a hydroxyl, and took 0.3 to 1.0 eV from a metal with trapped electrons, 0.2 ± 0.1 from a hydride's metal and 0.1 ± 0.2 from an O beside a vacancy. Beside a charged defect that was alone, with no free carriers, the shifts would be roughly 0.2 eV higher for each positive charge and lower for each negative one, which can be 100% of them, and that isn't added. The few drawn atoms leave the zero of the shifts with a hole unsure by about 0.04 eV, or 8% of a shift of 0.5 eV. In five defects' cells, a cutoff of 600 eV or four k-points moved r²SCAN's shifts by at most 0.01 eV, or 2% of their mean size. Between gases, such shifts were within about 5% of those of PySCF with all electrons, though each metal had only two or three gases. No larger cell was tried, and no second code has repeated a film.", "lab_check": "Against hydroxyls' measured O 1s shifts in eight crystalline hydroxides and oxyhydroxides, r²SCAN's were 14% (0.16 eV) off on average, mostly too small, which passes our bar of 25%. LAK's and HSE06's were 12% off. In amorphous InGaZnO₄, ZnGa₂O₄ and ZnAl₂O₄, seven separations of O 1s from a metal's line, less the same in that metal's own oxide, were 92% (0.23 eV) off in r²SCAN, which misses that bar, though the sources themselves scatter by 0.1 to 0.3 eV. The shifts of metal–metal bonds in GaSe and InSe had the right sign and were 33% too small, but are too few for a test. No shift at a vacancy or a hydride was checked.", "series": "XPS shifts: pairs of H in oxygen vacancies in amorphous InGaZnO₄", "cell": {"name": "cell 5, site 102", "atoms_with_no_defect": "In24 Ga24 Zn24 O96", "side_Å": 12.84, "film's_density_g/cm³": 5.84}, "charge": "+2", "hydrogen_is": "one H on metal and a hydroxyl", "metals_about_the_vacant_site_in_the_perfect_film": "In2GaZn", "atoms_within_4_Å_of_the_defect_or_described_below,_by_their_numbers_in_this_cell,_xyz_in_Å": "the vacant site: -0.37 -0.29 0.13; H 167: 0.00 0.00 0.00; H 168: 0.93 -3.39 -0.52; O 141: 1.89 -3.38 -0.29; O 101: -0.70 -3.92 -0.80; Zn 52: 1.36 -0.28 -1.05; In 2: -0.80 1.70 0.27; Ga 44: -0.75 -0.98 2.25; Ga 36: 2.56 -5.02 -0.91; O 98: 0.68 -1.61 -2.24; Ga 38: -1.04 -4.16 0.96; In 10: 2.15 -2.47 1.58; O 93: -1.22 0.84 2.32; O 100: -2.30 -1.59 1.31; O 109: 1.82 -4.35 -2.78; O 95: -0.01 -2.90 1.89; Zn 68: -1.13 -2.51 -2.06; O 91: 2.69 -0.71 0.35; In 15: -3.14 -0.55 -0.29; O 119: -0.64 2.09 -1.83; Ga 33: 2.07 -2.51 -3.03; O 136: 1.14 -0.72 2.57; In 0: -0.21 -5.45 -2.30; O 161: 1.89 2.04 1.04; O 128: -2.79 1.41 -0.06; Ga 29: 2.35 0.46 1.79; O 116: 1.29 -6.38 -1.04; O 72: 2.24 1.30 -1.92; O 110: -0.28 -5.87 1.29; O 81: -2.58 -1.27 -2.28; O 90: 3.19 -5.64 0.84; Ga 31: 0.73 1.81 -2.97; O 159: -1.13 -3.97 -3.54; O 108: -0.26 3.61 0.81; O 143: 2.04 -4.17 2.96; O 166: 3.83 -2.19 -2.59; Zn 50: 4.21 -1.52 -0.72; O 138: 4.32 -4.93 -1.50; Zn 67: 3.26 2.25 -0.50", "atoms": [{"line": "O 1s of atom 141", "is": "a hydroxyl's O", "neighbours_(and_how_many_O_each_metal_has)": "Ga at 1.87 Å (5 O), In at 2.09 Å (6 O); H at 0.995 Å", "from_the_defect_Å": 1.0, "in_the_perfect_film": "Ga at 1.82 Å (5 O), In at 2.03 Å (6 O), Zn at 2.25 Å (5 O)", "moved_from_there_Å": 0.59, "initial-state_shift_in_r²SCAN_eV": 0.89, "of_which_the_change_from_the_perfect_film_eV": 1.47, "shift_with_the_hole_eV": {"r²SCAN": 1.55, "LAK": 1.69, "HSE06": 1.58}}, {"line": "Zn 2p of atom 52", "is": "the nearest metal to an H on metal", "neighbours": "O at 1.91, 1.98 and 2.01 Å; H at 1.74 Å; nearest metal Ga at 2.91 Å", "from_the_defect_Å": 1.74, "in_the_perfect_film": "O at 1.92, 1.97, 1.98 and 2.12 Å; nearest metal Ga at 2.98 Å", "moved_from_there_Å": 0.17, "initial-state_shift_in_r²SCAN_eV": 0.89, "of_which_the_change_from_the_perfect_film_eV": 0.8, "shift_with_the_hole_eV": {"r²SCAN": 0.41, "LAK": 0.39, "HSE06": 0.44}}], "other_atoms_within_4_Å": {"columns": "the atom (and its neighbours), its distance from the defect in Å, its initial-state shift in r²SCAN, and the change in that from the perfect film, in eV", "rows": ["O 101 (InGaZn) 1.73 0.16 0.43", "In 2 (4 O and 1 H, was 5 O) 1.89 0.12 0.51", "Ga 44 (5 O, was 6 O) 2.26 0.07 0.53", "Ga 36 (5 O) 2.34 0.12 0.34", "O 98 (GaZn2) 2.49 -0.04 0.24", "Ga 38 (4 O) 2.58 0.31 0.22", "In 10 (6 O) 2.60 0.37 0.39", "O 93 (InGa2) 2.61 -0.14 0.41", "O 100 (InGaZn) 2.61 0.03 0.64", "O 109 (InGa3) 2.62 0.32 0.12", "O 95 (InGa3) 2.63 0.46 0.12", "Zn 68 (4 O) 2.71 0.21 0.29", "O 91 (InGaZn2) 2.80 0.51 0.50", "In 15 (4 O, was 5 O) 2.82 0.01 0.42", "O 119 (InGaZn) 2.85 -0.17 0.08", "Ga 33 (4 O) 2.89 0.08 0.14", "O 136 (InGa2Zn) 2.90 0.17 0.27", "In 0 (6 O) 2.96 0.17 0.13", "O 161 (Ga2Zn) 2.97 0.63 0.04", "O 128 (In2Zn) 2.97 -0.27 0.37", "Ga 29 (4 O) 2.99 0.18 0.24", "O 116 (In2Ga) 3.06 0.14 0.13", "O 72 (GaZn3) 3.22 0.38 0.20", "O 110 (In2Ga) 3.29 0.23 0.06", "O 81 (InZn3) 3.41 0.36 0.25", "O 90 (In3Ga) 3.47 -0.04 0.10", "Ga 31 (4 O) 3.55 -0.02 0.07", "O 159 (In2Zn2) 3.70 0.43 0.21", "O 108 (In2Ga) 3.71 0.15 0.04", "O 143 (In2Ga, was In2Ga2) 3.73 0.24 0.09", "O 166 (InGaZn2) 3.76 0.32 0.20", "Zn 50 (4 O, was 5 O) 3.78 -0.02 0.42", "O 138 (In2GaZn) 3.86 0.02 0.11", "Zn 67 (4 O) 4.00 0.46 0.10"]}, "initial-state_shifts_in_r²SCAN_of_the_cell's_94_O_other_than_a_hydroxyl's": {"mean_change_from_the_perfect_film_of_the_21_within_4_Å_eV": 0.22, "greatest_eV": {"here": 0.77, "at_the_same_sites_in_the_perfect_film": 0.68}, "number_over_+0.8_eV": {"here": 0, "at_the_same_sites_in_the_perfect_film": 0}}, "rough_addition_to_the_shifts_beside_the_defect_if_it_were_alone,_with_no_background_or_free_carriers,_as_a_point_charge_in_the_film's_calculated_static_permittivity_eV": 0.41, "mean_seconds_for_one_hole_on_16_vCPUs,_with_the_last_two_starting_from_r²SCAN's_orbitals": {"the start in PBEsol": 264, "r²SCAN": 430, "LAK": 426, "HSE06": 3094}, "run_times": ["r²SCAN ground state, with core levels and field gradients, in VASP, 2 runs (168 to 169 atoms): 502 to 652 s each on 16 vCPUs (AMD EPYC).", "single points with a core hole in r²SCAN, then LAK, then HSE06, in VASP, 2 runs (169 atoms): 3,846 to 4,584 s each on 16 vCPUs (Intel Xeon).", "LAK ground state, with core levels and field gradients, in VASP (169 atoms): 1,061 s on 16 vCPUs (AMD EPYC).", "HSE06 ground state, with core levels and field gradients, in VASP (169 atoms): 3,972 s on 16 vCPUs (Intel Xeon)."]}